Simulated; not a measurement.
{"film": "amorphous Ga₂O₃", "defect": "one H in an oxygen vacancy", "method": "Plane-wave PAW DFT in VASP 6.6.1, with the potentials In_d, Ga_d_GW, Zn, O and H, at 450 eV, in a periodic amorphous cell of about 72 metal atoms, made self-consistent at the one k-point (¼, ¼, ¼). Each run begins with a rough one in PBEsol, which in a charged cell gives a BRMIX warning, as it starts from neutral atoms. Every run is a single point at a structure that r²SCAN relaxed in our DFT code, in a cell that a learned potential had quenched. A defect's structure is a minimum from a search about one site. It needn't be the lowest there, nor its charge the stable one. The cell has one defect for about 100 O, and a uniform background cancels any charge. Its O are matched to the perfect film's by the least movement, which also names any vacant site, and a distance from the defect is from the nearest of that site and its H. r²SCAN and LAK are meta-GGAs, and HSE06 is a screened hybrid. A shift is a core electron's binding energy, as XPS sees it, less its element's mean in the perfect cell. An initial-state shift has no hole, and is that of the depth of r²SCAN's 1s level, for the metals too. A shift with the hole comes from the cost in total energy of taking an electron from one atom's O 1s, In 3d, Ga 2p or Zn 2p shell and out of the cell, while the valence electrons relax, without spin, and the atoms and the other core electrons are held. That cost less the 1s level's depth is set against its mean over eight O, or two atoms of that metal, drawn at random from the perfect cell, and the difference is added to the initial-state shift. A defect's cell is aligned with the perfect one on the levels of the half of the atoms that lie furthest from the defect. The atoms described are any hydroxyl's O, the nearest metal to any H on metal and, where electrons are trapped, the nearby metal or pair of metals whose spheres gain most s electrons in r²SCAN. Beside an H, those must also match the metals that hold the electrons in our DFT code. If that leaves no O or no metal, the most changed one is added, which is that within 4 Å whose 1s level the defect moves most, up or down. In, Ga and Zn count as bonded to O within 2.65, 2.35 and 2.5 Å, and to H within 2.45, 2.2 and 2.25, and H to O within 1.3.", "film's_making": "The film is modelled by 8 cubic, periodic and stoichiometric cells of 180 atoms, with no surface and no hydrogen of their own. A learned potential cooled each from a melt, at 10 K/ps from 1,900 to 700 K, at no pressure. r²SCAN relaxed the cells to zero pressure, though a cube keeps a shear stress of about 1 GPa, and aged them: it put a vacancy (neutral, and +2) or a proton at each O, or a hydride beside each metal atom, relaxed, undid that and relaxed again, and kept any form that was over 0.04 eV lower with no O–O or metal–metal bond. A wider search can still find lower ones. A sputtered or ALD film isn't made so, and its structure may differ.", "known_errors": "An initial-state shift can have the wrong sign beside a defect: in our first 450 or so defects, r²SCAN's hole added 0.4 to 1.0 eV at a hydroxyl, and took 0.3 to 1.0 eV from a metal with trapped electrons, 0.2 ± 0.1 from a hydride's metal and 0.1 ± 0.2 from an O beside a vacancy. Beside a charged defect that was alone, with no free carriers, the shifts would be roughly 0.2 eV higher for each positive charge and lower for each negative one, which can be 100% of them, and that isn't added. The few drawn atoms leave the zero of the shifts with a hole unsure by about 0.04 eV, or 8% of a shift of 0.5 eV. In five defects' cells, a cutoff of 600 eV or four k-points moved r²SCAN's shifts by at most 0.01 eV, or 2% of their mean size. Between gases, such shifts were within about 5% of those of PySCF with all electrons, though each metal had only two or three gases. No larger cell was tried, and no second code has repeated a film.", "lab_check": "Against hydroxyls' measured O 1s shifts in eight crystalline hydroxides and oxyhydroxides, r²SCAN's were 14% (0.16 eV) off on average, mostly too small, which passes our bar of 25%. LAK's and HSE06's were 12% off. In amorphous InGaZnO₄, ZnGa₂O₄ and ZnAl₂O₄, seven separations of O 1s from a metal's line, less the same in that metal's own oxide, were 92% (0.23 eV) off in r²SCAN, which misses that bar, though the sources themselves scatter by 0.1 to 0.3 eV. The shifts of metal–metal bonds in GaSe and InSe had the right sign and were 33% too small, but are too few for a test. No shift at a vacancy or a hydride was checked.", "series": "XPS shifts: single H atoms in oxygen vacancies in amorphous Ga₂O₃", "cell": {"name": "cell 2, site 148", "atoms_with_no_defect": "Ga72 O108", "side_Å": 12.88, "film's_density_g/cm³": 5.26}, "charge": "+1", "hydrogen_is": "H on metal", "metals_about_the_vacant_site_in_the_perfect_film": "Ga3", "atoms_within_4_Å_of_the_defect_or_described_below,_by_their_numbers_in_this_cell,_xyz_in_Å": "the vacant site: 0.11 0.02 -0.13; H 179: 0.00 0.00 0.00; Ga 19: -0.05 1.71 -0.07; Ga 39: -0.35 -1.01 1.41; O 150: 1.67 1.79 -1.02; Ga 20: 2.20 0.07 -1.57; O 73: -0.58 0.61 2.52; O 105: -2.00 1.69 0.48; O 157: 1.58 -1.82 -1.37; O 148: 1.34 -1.51 1.83; O 143: -0.83 2.19 -1.77; O 93: 0.83 0.09 -2.99; O 113: -0.83 -2.84 0.37; O 131: -2.18 -1.14 1.74; Ga 14: 0.21 -1.75 -2.62; O 124: 0.40 2.86 1.29; Ga 58: -2.82 0.63 1.75; O 109: 3.49 -0.20 -0.28; Ga 24: 3.12 -0.54 1.52; O 95: 2.34 1.06 2.35; Ga 35: -2.69 1.94 -1.17; Ga 0: 0.80 1.90 2.90; O 144: -1.56 -2.14 -2.46; Ga 2: -2.21 -2.92 -0.88; Ga 23: 0.10 1.94 -3.56", "atoms": [{"line": "O 1s of atom 150", "is": "the most changed O within 4 Å", "neighbours_(and_how_many_O_each_metal_has)": "Ga at 1.88 Å (4 O), Ga at 1.88 Å (4 O), Ga at 1.97 Å (4 O)", "from_the_defect_Å": 2.52, "in_the_perfect_film": "Ga at 1.83 Å (4 O), Ga at 1.90 Å (5 O), Ga at 1.99 Å (5 O)", "moved_from_there_Å": 0.17, "initial-state_shift_in_r²SCAN_eV": 0.33, "of_which_the_change_from_the_perfect_film_eV": 0.62, "shift_with_the_hole_eV": {"r²SCAN": 0.24, "LAK": 0.23, "HSE06": 0.25}}, {"line": "Ga 2p of atom 19", "is": "the nearest metal to an H on metal", "neighbours": "O at 1.84, 1.92, 1.97 and 2.02 Å; H at 1.71 Å; nearest metal Ga at 2.87 Å", "from_the_defect_Å": 1.7, "in_the_perfect_film": "O at 1.83, 1.86, 1.94, 1.99 and 2.02 Å; nearest metal Ga at 2.80 Å", "moved_from_there_Å": 0.16, "initial-state_shift_in_r²SCAN_eV": 0.74, "of_which_the_change_from_the_perfect_film_eV": 0.66, "shift_with_the_hole_eV": {"r²SCAN": 0.53, "LAK": 0.55, "HSE06": 0.57}}], "other_atoms_within_4_Å": {"columns": "the atom (and its neighbours), its distance from the defect in Å, its initial-state shift in r²SCAN, and the change in that from the perfect film, in eV", "rows": ["Ga 39 (4 O and 1 H, was 5 O) 1.77 0.56 0.64", "Ga 20 (4 O, was 5 O) 2.54 0.95 0.76", "O 73 (Ga3) 2.66 -0.44 0.21", "O 105 (Ga3) 2.66 0.32 0.10", "O 157 (Ga3) 2.67 0.74 0.40", "O 148 (Ga3) 2.73 0.01 0.17", "O 143 (Ga4) 2.87 0.94 0.14", "O 93 (Ga4) 2.95 0.90 0.30", "O 113 (Ga3) 2.99 0.26 0.16", "O 131 (Ga3) 3.01 -0.02 0.15", "Ga 14 (4 O) 3.06 0.74 0.23", "O 124 (Ga3) 3.16 0.27 0.14", "Ga 58 (4 O) 3.38 -0.13 0.03", "O 109 (Ga3) 3.39 -0.11 -0.25", "Ga 24 (5 O) 3.48 -0.20 -0.03", "O 95 (Ga3) 3.48 0.03 0.01", "Ga 35 (4 O) 3.52 0.49 0.13", "Ga 0 (5 O) 3.56 -0.03 0.09", "O 144 (Ga3) 3.59 1.00 0.14", "Ga 2 (4 O) 3.77 0.42 0.09", "Ga 23 (5 O) 3.93 0.92 0.01"]}, "initial-state_shifts_in_r²SCAN_of_the_cell's_107_O": {"mean_change_from_the_perfect_film_of_the_13_within_4_Å_eV": 0.18, "greatest_eV": {"here": 1.0, "at_the_same_sites_in_the_perfect_film": 0.86}, "number_over_+0.8_eV": {"here": 3, "at_the_same_sites_in_the_perfect_film": 2}}, "rough_addition_to_the_shifts_beside_the_defect_if_it_were_alone,_with_no_background_or_free_carriers,_as_a_point_charge_in_the_film's_calculated_static_permittivity_eV": 0.23, "mean_seconds_for_one_hole_on_16_vCPUs,_with_the_last_two_starting_from_r²SCAN's_orbitals": {"the start in PBEsol": 298, "r²SCAN": 378, "LAK": 374, "HSE06": 2473}, "run_times": ["r²SCAN ground state, with core levels and field gradients, in VASP, 2 runs (180 atoms): 594 to 786 s each on 16 vCPUs (AMD EPYC).", "single points with a core hole in r²SCAN, then LAK, then HSE06, in VASP, 2 runs (180 atoms): 3,403 to 3,648 s each on 16 vCPUs (AMD EPYC, Intel Xeon).", "LAK ground state, with core levels and field gradients, in VASP (180 atoms): 912 s on 16 vCPUs (AMD EPYC).", "HSE06 ground state, with core levels and field gradients, in VASP (180 atoms): 2,270 s on 16 vCPUs (Intel Xeon)."]}